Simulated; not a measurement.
{"formula": "FeCo", "space_group": "Fd-3m", "property": "Bader charges", "method": {"name": "r²SCAN, with Bader's analysis of the density", "program": "our DFT code", "known_error": "In our tests on over 100 crystals, our DFT code's and VASP's mean charges of an element differed by 0.01 e in the median, and by about 0.3 e at most, in perchlorates, where our DFT code's match a calculation with all the electrons."}, "notes": ["A Bader charge is not an oxidation state: in a salt it's usually smaller, and in an alloy it also counts how the atoms share the space.", "Our own script averages the atoms' charges, and gives any maximum of the density on a bond between two like atoms of a non-metal or metalloid to those atoms.", "Electrons between the atoms, as in an electride, count as an atom's unless the density has a maximum there.", "The remaining notes are on the crystal's structure and ground state.", "r²SCAN puts the magnetic metals Cr, Fe and Co too low in energy beside many of their compounds, so one that has been made can seem unstable, most of all where that element is among its competing phases.", "r²SCAN can give a metal moments that are too large, or that the real one lacks, and can choose the wrong order."], "values": {"mean_charges_e": {"Fe": 0.13, "Co": -0.13}, "mean_basin_volumes_Å3": {"Fe": 11.1, "Co": 11.6}}, "structure": {"origin_choice": 2, "cell": {"a": 5.663}, "sites": [["Fe", "8a", 0.125, 0.125, 0.125], ["Co", "8b", 0.375, 0.375, 0.375]], "relaxed_in": "r²SCAN", "starting_structure": "an ordered model of a disordered alloy, made by putting other elements into a structure from the Materials Project or the Crystallography Open Database and relaxing it with the learned potential PET-OMat"}, "ground_state": {"method": "r²SCAN", "program": "our DFT code", "energy_above_hull_meV_per_atom": 120, "magnetic_order": "ferromagnetic"}, "notes_on_the_results": {"notes": ["The remaining notes are on the crystal's structure and ground state.", "The crystal lies 120 meV per atom above another structure of this formula, a measured one (COD 9004229) in space group Pm-3m."]}, "run_times": {"this_property": ["Our DFT code, r²SCAN single point with Bader charges (4 atoms, 17×17×17 k-mesh, spin-polarised): 29 s on 4 vCPUs (AMD EPYC)."]}}